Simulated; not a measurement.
{"formula": "Al2CS", "space_group": "I-42d", "property": "shifts of the vibrations at Γ with pressure", "method": {"name": "harmonic modes at Γ, from force constants by perturbation theory in r²SCAN, in cells with 2% less and more volume, with the shape and atoms relaxed", "program": "The DFT code, with our own scripts for the modes and their slopes", "known_error": "In our tests on 14 insulators without moments, half of 62 measured slopes, all under 10 cm⁻¹ per GPa, were met within 0.4, and nine in ten within 1.1."}, "notes": ["A Grüneisen parameter is −d ln ν/d ln V, and a slope is that times the frequency over the bulk modulus, both at zero pressure and 0 K.", "Polar modes are taken at their transverse frequencies.", "In our tests, two codes' Grüneisen parameters differed by up to 0.15 for lines above 170 cm⁻¹, and mostly by up to 0.4 for those from 90 to 150, and none under 90 was compared.", "The remaining notes are on the crystal's structure and ground state.", "The gap in r²SCAN is typically 20 to 30% too narrow, by our tests."], "values": {"highest_mode_slope_cm-1_per_GPa": 8.0, "highest_mode_gruneisen_parameter": 1.27, "least_gruneisen_parameter_of_modes_from_50_cm-1": -0.22, "modes": [{"frequency_cm-1": 202, "symmetry": "E", "allowed_in": "Raman and infrared", "gruneisen_parameter": -0.22, "slope_cm-1_per_GPa": -0.4, "kinetic_energy_and_motion": "Al 74%, S 24%"}, {"frequency_cm-1": 268, "symmetry": "B1", "allowed_in": "Raman", "gruneisen_parameter": 0.19, "slope_cm-1_per_GPa": 0.4, "kinetic_energy_and_motion": "S 62%, Al 36%"}, {"frequency_cm-1": 296, "symmetry": "E", "allowed_in": "Raman and infrared", "gruneisen_parameter": 0.4, "slope_cm-1_per_GPa": 1.0, "kinetic_energy_and_motion": "Al 67%, S 18%"}, {"frequency_cm-1": 297, "symmetry": "B2", "allowed_in": "Raman and infrared", "gruneisen_parameter": 0.52, "slope_cm-1_per_GPa": 1.3, "kinetic_energy_and_motion": "S 52%, Al 37%"}, {"frequency_cm-1": 347, "symmetry": "E", "allowed_in": "Raman and infrared", "gruneisen_parameter": 1.79, "slope_cm-1_per_GPa": 5.1, "kinetic_energy_and_motion": "S 55%, Al 42%"}, {"frequency_cm-1": 349, "symmetry": "E", "allowed_in": "Raman and infrared", "gruneisen_parameter": 1.86, "slope_cm-1_per_GPa": 5.4, "kinetic_energy_and_motion": "S 70%, Al 29%"}, {"frequency_cm-1": 358, "symmetry": "B2", "allowed_in": "Raman and infrared", "gruneisen_parameter": 1.33, "slope_cm-1_per_GPa": 3.9, "kinetic_energy_and_motion": "Al 83%, S 15%"}, {"frequency_cm-1": 365, "symmetry": "B1", "allowed_in": "Raman", "gruneisen_parameter": 1.66, "slope_cm-1_per_GPa": 5.0, "kinetic_energy_and_motion": "Al 61%, S 38%"}, {"frequency_cm-1": 391, "symmetry": "A1", "allowed_in": "Raman", "gruneisen_parameter": 1.07, "slope_cm-1_per_GPa": 3.5, "kinetic_energy_and_motion": "Al 100%"}, {"frequency_cm-1": 399, "symmetry": "A2", "allowed_in": "neither Raman nor infrared", "gruneisen_parameter": 0.82, "slope_cm-1_per_GPa": 2.7, "kinetic_energy_and_motion": "Al 100%"}, {"frequency_cm-1": 515, "symmetry": "A2", "allowed_in": "neither Raman nor infrared", "gruneisen_parameter": 0.99, "slope_cm-1_per_GPa": 4.2, "kinetic_energy_and_motion": "Al 100%"}, {"frequency_cm-1": 656, "symmetry": "E", "allowed_in": "Raman and infrared", "gruneisen_parameter": 1.18, "slope_cm-1_per_GPa": 6.4, "kinetic_energy_and_motion": "C 91%; stretches Al–C"}, {"frequency_cm-1": 728, "symmetry": "E", "allowed_in": "Raman and infrared", "gruneisen_parameter": 1.25, "slope_cm-1_per_GPa": 7.5, "kinetic_energy_and_motion": "C 76%, Al 24%; stretches Al–C"}, {"frequency_cm-1": 732, "symmetry": "B1", "allowed_in": "Raman", "gruneisen_parameter": 1.2, "slope_cm-1_per_GPa": 7.3, "kinetic_energy_and_motion": "C 97%; stretches Al–C"}, {"frequency_cm-1": 767, "symmetry": "B2", "allowed_in": "Raman and infrared", "gruneisen_parameter": 1.27, "slope_cm-1_per_GPa": 8.0, "kinetic_energy_and_motion": "C 75%, Al 25%; stretches Al–C"}], "bulk_modulus_GPa": 121, "percent_change_of_axes_for_1_percent_of_volume": {"a": 0.34, "c": 0.32}}, "structure": {"cell": {"a": 5.015, "c": 9.68}, "sites": [["Al", "8d", 0.1762, 0.25, 0.125], ["C", "4a", 0, 0, 0], ["S", "4b", 0, 0, 0.5]], "relaxed_in": "r²SCAN", "starting_structure": "a calculated one from the Open Quantum Materials Database"}, "ground_state": {"method": "r²SCAN", "program": "dft", "energy_above_hull_meV_per_atom": 0, "magnetic_order": "none"}, "notes_on_the_results": {"notes": ["A separate calculation of its harmonic spectrum, by frozen waves, found no imaginary mode at its own wavevectors."]}, "run_times": {"this_property": ["r²SCAN relaxation in a fixed cell, 2 runs (8 atoms, 400 k-points): 5 s (1 step) and 10 s (2 steps) on 4 vCPUs.", "r²SCAN relaxation in a fixed cell (8 atoms, 400 k-points, 2 steps): 3 s on one H100 GPU.", "r²SCAN relaxation in a fixed cell, 2 runs (8 atoms, 400 k-points): 10 s (1 step) and 13 s (2 steps) on 4 vCPUs (AMD EPYC).", "r²SCAN DFPT Γ-point phonons with their ground state, 3 runs (8 atoms, 128 k-points): 8 to 11 s each on 16 vCPUs (AMD EPYC), summing to 30 s.", "Together these used 11 vCPU-minutes and 3 s of an H100."]}}